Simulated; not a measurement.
{"formula": "Na4MgTeO6", "space_group": "C2", "property": "point defect", "of": {"defect": "Li on Mg's site"}, "method": {"name": "DD-RSH-CAM supercell at one k-point, with the atoms held where r²SCAN left them after a search in PBEsol, and corrected for its size", "program": "VASP 6.6.1, with our DFT code for the band gap and the permittivities, and pydefect 0.10.1 for the correction", "known_error": "Four deep acceptors' levels were 0.4 to 1.2 eV deeper than measured."}, "notes": ["Charges from +3 to −1 were calculated, in a supercell of 96 atoms whose images lie 10.9 Å apart. There, at one mean-value k-point, away from Γ, VASP relaxed 16 defect structures with PBEsol, and then, with r²SCAN, the best at each charge that the defect held. A relaxation stops, often at its first step in the second functional, once it is predicted to gain under 4 meV more in the first or 8 meV in the second, and that gain is counted. One that runs out of steps may have up to 50 meV left. The size correction (after Kumagai and Oba) uses a static permittivity of 6.8 to 10.8 by axis.", "VASP then ran DD-RSH-CAM on four of the defect's structures and on the perfect cell, with the atoms held. Those are the states that were stable in r²SCAN or might become so, and the hybrid hasn't tested any other charge. The valence-band top is the perfect cell's highest level, moved by r²SCAN's step from its k-point to the true top, and the gap of 7.0 eV is DD-RSH-CAM's by our DFT code. These values leave out spin–orbit coupling, which hardly changes the ground state's gap. DD-RSH-CAM's share of exact exchange falls from 100% at short range to 34% at long range, which is the inverse of the crystal's electronic permittivity, and is half way between at 0.3 Å.", "This Li has no valence electron left to give once the defect's charge is −1, so at +1 the further holes are on the host's atoms. Only the nearest neighbours are listed, so longer bonds may be left out.", "The remaining notes are on the crystal's structure and ground state.", "The gap in r²SCAN is typically 20 to 30% too narrow, by our tests."], "caution": "Some of these results are doubtful; see the notes after them.", "structure": {"cell": {"a": 5.449, "b": 9.397, "c": 5.67, "beta": 109.25}, "sites": [["Na", "2a", 0, 0, 0], ["Na", "2a", 0, 0.3177, 0], ["Na", "2a", 0, 0.6637, 0], ["Na", "2b", 0, 0.1597, 0.5], ["Mg", "2b", 0, 0.8273, 0.5], ["Te", "2b", 0, 0.4927, 0.5], ["O", "4c", 0.2001, 0.6477, 0.7077], ["O", "4c", 0.225, 0.4811, 0.296], ["O", "4c", 0.2361, 0.351, 0.709]], "relaxed_in": "r²SCAN", "starting_structure": "a guess, made by putting other elements into another crystal's structure, and relaxing or resizing it with learned potentials"}, "values": {"host_band_gap_eV": 6.98, "stable_charges": [1, 0, -1], "further_charges_may_be_stable": true, "transition_levels": [{"charges": "+1/0", "above_valence_band_eV": 2.12, "below_conduction_band_eV": 4.87}, {"charges": "0/-1", "above_valence_band_eV": 2.86, "below_conduction_band_eV": 4.13}]}, "ground_state": {"method": "r²SCAN", "program": "our DFT code", "energy_above_hull_meV_per_atom": 0, "magnetic_order": "none"}, "notes_on_the_results": {"notes": ["As the Fermi level rises through the gap, the defect's charge goes from +1 to 0, then −1. (+1/0) lies 2.12 eV above the valence-band top and 4.87 eV below the conduction-band bottom. (0/−1) lies 2.86 eV above the valence-band top and 4.13 eV below the conduction-band bottom.", "Counting from the valence-band top, the study from r²SCAN's energies, in HSE06's gap of 4.6 eV, has (0/−1) at 1.87 eV. That puts (0/−1) 2.73 eV below HSE06's conduction-band bottom. That study's energy at a charge of 0 isn't plain r²SCAN's, whose self-interaction tends to spread a carrier. The trapped hole's energy is taken from its orbital, as calculated in the same structure without that carrier.", "At a charge of −1, it has 6 O at 2.16 to 2.27 Å, where Mg had 6 O at 2.13 to 2.16 Å. At a charge of 0, with one unpaired electron and 70% of the atoms' spin on one O, it has 5 O at 2.02 to 2.23 Å, where Mg had 6 O at 2.13 to 2.16 Å (of which 1 O is now 2.74 Å away), and lies 0.3 Å off the site. At a charge of +1, it has 6 O at 1.98 to 2.20 Å, where Mg had 6 O at 2.13 to 2.16 Å, and lies 0.4 Å off the site, and two O have formed a bond of 1.57 Å.", "At a charge of 0, DD-RSH-CAM leaves a force of 1.9 eV/Å, net of any in the perfect cell, on an atom, so that state might gain up to some tenths of an eV by relaxing. With self-interaction taken out, the study in r²SCAN traps a hole 1.87 eV from the valence-band top, at a charge of 0. Methods can differ by half an eV or more on such a carrier, even on one structure.", "No starting structure put a second hole into the first one's distortion, so a state with two may lie lower than any here, which would deepen its level or add one.", "In the study in r²SCAN, the last hole at a charge of +1 is bound hardly more deeply, if at all, than one that traps itself in the perfect crystal, which gains 1.04 eV with its self-interaction avoided. So it may belong or pass to the host, and that charge may not be stable. In our tests on nine oxides of Zn, Cd or main-group metals, DD-RSH-CAM's gap was always wider than the measured one, by 0.7 eV on average. So this gap may be too wide, and levels may lie nearer one edge or both than is given.", "Another form of this crystal is 1 meV per atom lower, so this one may be unstable to a distortion that this supercell can't hold."]}, "run_times": {"this_property": ["Our DFT code, r²SCAN DFPT permittivity and Born charges with their ground state (12 atoms, 84 k-points, further k-points of its own for the field's response): 11 s on 16 vCPUs (Intel Xeon).", "Our DFT code, RPA@r²SCAN dielectric matrix at one q-point with its ground state (12 atoms, 5 k-points, 1,230 empty bands, 150 eV screening cutoff): 26 s on 16 vCPUs (Intel Xeon).", "Our DFT code, DD-RSH-CAM single point (12 atoms, 36 k-points): 26 s on 16 vCPUs (Intel Xeon).", "Our DFT code, DD-RSH-CAM's screened stand-in single point with band energies (12 atoms, 36 k-points, bands at 1 k-point): 24 s on 16 vCPUs (AMD EPYC).", "Our DFT code, r²SCAN single point (12 atoms, 84 k-points): 12 s on 4 vCPUs (Intel Xeon).", "Our DFT code, HSE06 single point with band energies (12 atoms, 36 k-points, bands at 1 k-point): 48 s on 16 vCPUs (Intel Xeon).", "Our DFT code, r²SCAN single point with band energies (12 atoms, 135 k-points, bands at 4 k-points): 17 s on 4 vCPUs (Intel Xeon).", "Our DFT code, r²SCAN DFPT Γ-point phonons, permittivity and Born charges with their ground state (12 atoms, 84 k-points, further k-points of its own for the field's response): 41 s on 16 vCPUs (Intel Xeon).", "pydefect, finite-size charge corrections, 28 runs: 2 to 4 s each on 4 vCPUs, summing to 65 s.", "Its runs, timed or not, include those on the perfect crystal, and the semilocal search for the defect's structures."]}}